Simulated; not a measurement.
{"formula": "SrPt2Sb2", "space_group": "P4/nmm", "property": "Bader charges", "method": {"name": "r²SCAN, with Bader's analysis of the density", "program": "our DFT code", "known_error": "In our tests on over 100 crystals, our DFT code's and VASP's mean charges of an element differed by 0.01 e in the median, and by about 0.3 e at most, in perchlorates, where our DFT code's match a calculation with all the electrons."}, "notes": ["Sites are numbered by element in the order of the structure's list, and are given only where an element's atoms differ by 0.05 e or more.", "A Bader charge is not an oxidation state: in a salt it's usually smaller, and in an alloy it also counts how the atoms share the space.", "Our own script averages the atoms' charges, and gives any maximum of the density on a bond between two like atoms of a non-metal or metalloid to those atoms.", "Electrons between the atoms, as in an electride, count as an atom's unless the density has a maximum there.", "The values leave out spin–orbit coupling."], "structure": {"origin_choice": 2, "cell": {"a": 4.71, "c": 10.55}, "sites": [["Sr", "2c", 0.25, 0.25, 0.2402], ["Pt", "2a", 0.75, 0.25, 0], ["Pt", "2c", 0.25, 0.25, 0.6239], ["Sb", "2b", 0.75, 0.25, 0.5], ["Sb", "2c", 0.25, 0.25, 0.8743]], "relaxed_in": "r²SCAN", "starting_structure": "a calculated one from the Materials Cloud three-dimensional crystals database, as copied in the data set Massive Atomic Diversity"}, "values": {"mean_charges_e": {"Sr": 1.46, "Pt": -1.05, "Sb": 0.33}, "charges_of_unlike_sites_e": {"Pt1": -0.93, "Pt2": -1.18}, "mean_basin_volumes_Å3": {"Sr": 19.2, "Pt": 25.7, "Sb": 23.2}}, "ground_state": {"method": "r²SCAN", "program": "our DFT code", "energy_above_hull_meV_per_atom": 2, "magnetic_order": "none"}, "run_times": {"this_property": ["Our DFT code, r²SCAN single point with Bader charges (10 atoms, 384 k-points): 15 s on 4 vCPUs (AMD EPYC)."]}}